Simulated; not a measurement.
{"subject": "Segregation of Ge to the coincidence interface of Ir(111) with Ti-terminated TiN(111)", "series": ["Guests at the coincidence interface of Ir(111) with Ti-terminated TiN(111), in which the guest changes", "Ge at the interfaces of Ir (fcc), in which the other material or the faces that meet changes"], "method": "Plane-wave PAW r²SCAN, at a cutoff of 570 eV, with no spin–orbit coupling, zero-point energy or entropy. The periodic cell has 187 sites and one guest for every 1.02 nm² of the interface, 10.9 Å from its images. Its size is fixed, and its second interface, whose atoms are held, is 13.4 Å away across the Ir. The learned potential PET-MAD proposed forms at the interface from 27 starts. r²SCAN relaxed 8 of those forms, mostly the likeliest to be lowest. The perfect crystal, in a cell of 108 sites, was searched likewise. The starts had the guest both on sites and in holes, and an atom that it replaces goes to the perfect crystal. A guest beside a vacancy wasn't tried, and a large one may lie lower there. Nor was it tried on the sites of the TiN or inside that, where it may lie lower. Relaxations ran to 0.015 eV/Å, looser than the program's default, on 4 k-points with a Gaussian smearing of 0.25 eV. Each energy is a single point on 25 k-points, at a smearing of 0.15 eV, with a search for lower electronic states, extrapolated to no smearing. In those the program solves a few k-points and interpolates to the rest, which isn't its default, and the search's trials take a coarser mesh. The other cells' meshes are about as dense. The other methods are such single points on r²SCAN's lowest structures, scaled to their own volume of Ir: PBEsol (480 eV, lengths × 0.9959) and RPBE (480 eV, lengths × 1.011). Neighbours are an element's atoms up to 1.25 times as far as its nearest. A segregation energy is a form's energy less that of the guest's lowest form in the perfect crystal, so a negative one means that the interface binds it. Whether the guest would dissolve or precipitate isn't tested.", "known_errors": "In our tests on 6 cases at interfaces, twice the area moved the lowest segregation energy by 0.04 eV on average (8% of the mean size, and at most 0.11 eV), and the change in the work of separation by 0.07 eV on average (8% of the mean size, and at most 0.18 eV). Harder searches on other potentials found a form over 0.05 eV lower, in the bulk or at the interface, in none of 20 random cases, and on the faces in 4 of 20. None of those tests had a compound wire or SiO2. ", "lab_check": "Too few measurements could be compared to pass or fail our segregation energies at interfaces. Against the only one, a loosely measured enthalpy at Al's interface with Al₂O₃, r²SCAN bound the guest too weakly, by 57% of the measured size.", "clean_interface": {"method": "r²SCAN", "surface_cells_of_wire_and_partner": [16, 13], "angle_between_their_shortest_lattice_vectors_deg": 13.9, "wire_strain_percent": 0, "partner_principal_strains_percent": [0.8, 0.8], "wire_thickness_A": 13.4, "partner_thickness_A": 9.4, "wire_atoms_in_a_full_layer": 16, "wire_atoms_added_at_the_interface": 0, "wires_outer_layers": [{"atoms": 16, "spacing_from_the_partners_first_layer_A": 2.2}], "pairs_across_the_interface": {"Ir-N": {"shortest_A": 3.36}, "Ir-Ti": {"shortest_A": 2.41, "within_3.61_A": {"pairs_per_nm2": 46.9, "mean_A": 2.88}}}, "work_of_separation_J_m2": 5.85, "work_of_parting_one_layer_within_the_wire_J_m2": 3.65, "found_by": "learned potentials' searches over translations and the number of the wire's atoms, with the lowest forms relaxed in r²SCAN. The orientation and termination were chosen, and the interface was kept sharp."}, "in_the_perfect_crystal": [{"form": "in place of Ir", "r²SCAN": {"site_without_the_guest": {"neighbours": "12 Ir at a mean 2.72 Å", "Voronoi_volume_A3": 14.2}, "guest_to_neighbours_A": {"Ir": [2.72, 2.72, 2.72, 2.72, 2.72, 2.72, 2.72, 2.72, 2.72, 2.72, 2.72, 2.72]}, "guest_Voronoi_volume_A3": 14.3, "largest_move_of_the_host_A": 0.01, "guest_Bader_charge_e": 0.73, "guest_Hirshfeld_moment_muB": 0.0}, "PBEsol": {"guest_Hirshfeld_moment_muB": 0.0}, "RPBE": {"guest_Hirshfeld_moment_muB": 0.0}}], "at_the_interface": [{"form": "in place of Ir, 3.4 Å from the plane", "such_places_per_nm2": 2.93, "r²SCAN": {"site_without_the_guest": {"neighbours": "12 Ir at a mean 2.73 Å", "Voronoi_volume_A3": 14.3}, "guest_to_neighbours_A": {"Ir": [2.69, 2.71, 2.71, 2.71, 2.72, 2.72, 2.76, 2.77, 2.77, 2.77, 2.8, 2.82]}, "guest_Voronoi_volume_A3": 14.6, "largest_move_of_the_host_A": 0.07, "guest_Bader_charge_e": 0.64, "guest_Hirshfeld_moment_muB": 0.0, "segregation_energy_eV": -0.24}, "PBEsol": {"guest_Hirshfeld_moment_muB": 0.0}, "RPBE": {"guest_Hirshfeld_moment_muB": 0.0}}, {"form": "in place of Ir, 3.4 Å from the plane", "such_places_per_nm2": 2.93, "r²SCAN": {"site_without_the_guest": {"neighbours": "12 Ir at a mean 2.73 Å", "Voronoi_volume_A3": 14.4}, "guest_to_neighbours_A": {"Ir": [2.68, 2.7, 2.71, 2.71, 2.73, 2.75, 2.76, 2.76, 2.79, 2.8, 2.81, 2.82]}, "guest_Voronoi_volume_A3": 14.7, "largest_move_of_the_host_A": 0.08, "guest_Bader_charge_e": 0.64, "guest_Hirshfeld_moment_muB": 0.0, "segregation_energy_eV": -0.2}}, {"form": "in place of Ir, 3.4 Å from the plane", "such_places_per_nm2": 2.93, "r²SCAN": {"site_without_the_guest": {"neighbours": "12 Ir at a mean 2.74 Å", "Voronoi_volume_A3": 14.5}, "guest_to_neighbours_A": {"Ir": [2.7, 2.7, 2.72, 2.72, 2.74, 2.76, 2.77, 2.79, 2.79, 2.8, 2.82, 2.82]}, "guest_Voronoi_volume_A3": 14.8, "largest_move_of_the_host_A": 0.1, "guest_Bader_charge_e": 0.62, "guest_Hirshfeld_moment_muB": 0.0, "segregation_energy_eV": -0.19}}, {"form": "in place of Ir, 3.4 Å from the plane", "such_places_per_nm2": 2.93, "r²SCAN": {"site_without_the_guest": {"neighbours": "12 Ir at a mean 2.72 Å", "Voronoi_volume_A3": 14.3}, "guest_to_neighbours_A": {"Ir": [2.62, 2.64, 2.66, 2.69, 2.71, 2.73, 2.76, 2.77, 2.78, 2.82, 2.83, 2.9]}, "guest_Voronoi_volume_A3": 14.5, "largest_move_of_the_host_A": 0.1, "guest_Bader_charge_e": 0.65, "guest_Hirshfeld_moment_muB": 0.0, "segregation_energy_eV": -0.19}}, {"form": "in place of Ir, 3.4 Å from the plane", "such_places_per_nm2": 2.93, "r²SCAN": {"site_without_the_guest": {"neighbours": "12 Ir at a mean 2.72 Å", "Voronoi_volume_A3": 14.3}, "guest_to_neighbours_A": {"Ir": [2.65, 2.66, 2.7, 2.7, 2.7, 2.73, 2.76, 2.77, 2.77, 2.77, 2.78, 2.84]}, "guest_Voronoi_volume_A3": 14.5, "largest_move_of_the_host_A": 0.09, "guest_Bader_charge_e": 0.65, "guest_Hirshfeld_moment_muB": 0.0, "segregation_energy_eV": -0.11}}, {"form": "in place of Ir, 1.2 Å from the plane", "such_places_per_nm2": 2.93, "r²SCAN": {"site_without_the_guest": {"neighbours": "1 Ti at a mean 2.41 Å and 9 Ir at a mean 2.70 Å", "Voronoi_volume_A3": 14.5}, "guest_to_neighbours_A": {"Ir": [2.5, 2.57, 2.57, 2.72, 2.72, 2.73, 2.73, 2.74, 2.82], "Ti": [2.54]}, "guest_Voronoi_volume_A3": 14.4, "largest_move_of_the_host_A": 0.09, "guest_Bader_charge_e": 0.32, "guest_Hirshfeld_moment_muB": 0.0, "segregation_energy_eV": -0.09}}, {"form": "in place of Ir, 3.4 Å from the plane (the tightest site)", "such_places_per_nm2": 0.98, "r²SCAN": {"site_without_the_guest": {"neighbours": "12 Ir at a mean 2.71 Å", "Voronoi_volume_A3": 14.0}, "guest_to_neighbours_A": {"Ir": [2.64, 2.64, 2.64, 2.7, 2.71, 2.71, 2.74, 2.75, 2.76, 2.77, 2.78, 2.78]}, "guest_Voronoi_volume_A3": 14.2, "largest_move_of_the_host_A": 0.04, "guest_Bader_charge_e": 0.67, "guest_Hirshfeld_moment_muB": 0.0, "segregation_energy_eV": -0.09}}, {"form": "in place of Ir, 1.1 Å from the plane (the roomiest site)", "such_places_per_nm2": 2.93, "r²SCAN": {"site_without_the_guest": {"neighbours": "2 Ti at a mean 2.67 Å, 9 Ir at a mean 2.74 Å and 3 N at a mean 3.92 Å", "Voronoi_volume_A3": 14.8}, "guest_to_neighbours_A": {"Ir": [2.61, 2.62, 2.65, 2.68, 2.7, 2.75, 2.79, 2.8, 2.85], "Ti": [2.69, 2.93], "N": [3.57, 4.22, 4.35]}, "guest_Voronoi_volume_A3": 14.9, "largest_move_of_the_host_A": 0.08, "guest_Bader_charge_e": 0.24, "guest_Hirshfeld_moment_muB": 0.0, "segregation_energy_eV": 0.06}}], "lowest_form": {"segregation_energy_eV": {"r²SCAN": -0.24, "PBEsol": -0.24, "RPBE": -0.24}, "agreement": "The methods agree on the sign. In r²SCAN, PBEsol and RPBE the interface binds the guest. They span 0.00 eV, or 0% of the largest."}, "cohesion": {"method": "The cell is parted between its two materials by 13 Å of vacuum, with a dipole correction, and relaxed. The change in the work of separation is the guest's energy on the faces less that in its lowest form at the interface (Rice and Wang's measure), so a positive one strengthens it and a negative one embrittles it. This is ideal brittle parting, with no plasticity, and it matters only as far as the guest gathers there. r²SCAN relaxed 6 of the potential's forms on the faces. The two materials stay joined at the cell's second interface.", "lab_check": "This sort missed its lab check, of the sign of a guest's effect on adhesion. With the guest in the lowest form that counted on either face, r²SCAN (in some cases r²SCAN+rVV10) had the right sign in 12 of 13 cases where it lowers a measured adhesion, and in 6 of 11 where it raises one (3 of 11 before we found values on oxides' faces unsound, and stopped counting them). With the guest kept on the wire's face those were 9 of 13 and 9 of 11. Most of the measurements are loose, and a bare face can be far more reactive than a real one.", "doubts": ["Some of these results are doubtful; see the notes after them."], "with_the_guest_on_the_face_of_the_wire": {"form": "added, 1.9 Å beyond the outermost plane of the face of Ir", "r²SCAN": {"guest_to_neighbours_A": {"Ir": [2.47, 2.47, 2.47]}, "largest_move_of_the_host_A": 0.1, "guest_Bader_charge_e": 0.51, "guest_Hirshfeld_moment_muB": 0.0, "change_in_work_function_eV": -0.19, "segregation_energy_eV": -1.84}, "PBEsol": {"guest_Hirshfeld_moment_muB": 0.0}, "RPBE": {"guest_Hirshfeld_moment_muB": 0.0}, "change_in_work_of_separation_eV_per_guest": {"r²SCAN": -1.6, "PBEsol": -1.53, "RPBE": -1.54}}, "with_the_guest_on_the_face_of_the_other_material": {"form": "added, 1.9 Å beyond the outermost plane of the face of TiN", "r²SCAN": {"guest_to_neighbours_A": {"Ti": [2.58, 2.59, 2.59], "N": [3.52, 3.52, 3.52]}, "largest_move_of_the_host_A": 0.03, "guest_Bader_charge_e": -1.1, "guest_Hirshfeld_moment_muB": 0.13, "change_in_work_function_eV": 0.18}, "PBEsol": {"guest_Hirshfeld_moment_muB": 0.03}, "RPBE": {"guest_Hirshfeld_moment_muB": 0.06}}, "notes_on_the_results": {"doubts": ["In r²SCAN, PBEsol and RPBE, on the faces, the cell without the guest is magnetic, and the guest can change its moments.", "The clean Ir parts more easily within itself, so this isn't where the joint would break, and its own atoms may also gain by staying on the other face."]}}, "structure": {"about": "The lowest form at the interface, relaxed in r²SCAN, in Å, from the guest outwards. The interface is normal to z.", "cell": [[10.875, 0.0, 0.0], [-5.437, 9.418, 0.0], [5.437, -3.139, 22.777]], "atoms": "Ge 0.00 0.00 0.00; Ir 2.69 -0.01 -0.03; Ir 1.31 2.37 -0.05; Ir -1.36 -2.35 -0.07; Ir -1.40 2.32 -0.05; Ir -1.31 -0.80 2.25; Ir 1.32 0.77 -2.25; Ir -2.76 -0.01 -0.04; Ir 1.38 -2.39 -0.07; Ir -1.39 0.76 -2.27; Ir -0.02 -1.58 -2.27; Ir -0.03 1.57 2.32; Ir 1.41 -0.84 2.30; Ir 0.03 -3.17 2.10; Ir 2.66 1.62 2.23; Ir -0.04 3.11 -2.25; Ir 2.70 -1.58 -2.26; Ir -2.78 1.51 2.23; Ir -2.74 -1.58 -2.26; Ti 0.33 -0.11 4.43; Ir 4.00 2.36 -0.06; Ir -2.70 -3.07 2.23; Ir -0.04 4.67 -0.02; Ir 4.03 0.77 -2.26; Ir -1.44 3.86 2.24; Ir 2.67 3.13 -2.27; Ir 4.06 -2.39 -0.03; Ir -2.76 3.10 -2.27; Ir -4.13 2.30 -0.07; Ir 4.06 -0.84 2.28; Ir 1.33 -0.80 -4.48; Ir -0.03 1.55 -4.48; Ir 1.33 -3.94 -2.28; Ir -1.39 -3.93 -2.28; Ir -1.39 -0.79 -4.48; Ir 1.32 3.97 2.26; Ir -4.11 0.76 -2.27; Ir 2.73 -3.23 2.22; Ir -4.13 -0.78 2.30; Ti -1.65 2.06 4.43; Ti -2.59 -0.87 4.41; Ti 1.23 2.70 4.43; Ti -0.57 -3.01 4.43; Ir 5.38 -0.02 -0.03; Ir -2.75 4.65 -0.06; Ir 2.68 1.55 -4.48; Ir -0.02 -3.16 -4.47; Ir -2.76 1.55 -4.49; Ti 2.45 -2.25 4.43; Ti 3.33 0.53 4.41; N -0.89 -1.34 5.60; N -0.03 1.55 5.64; N 2.04 -0.59 5.61; Ir -4.17 3.87 2.10; Ir 5.41 -1.58 -2.25; Ir 4.05 -3.94 -2.26; Ir 4.04 -0.81 -4.48; Ir 1.32 3.91 -4.48; Ir -1.38 3.89 -4.47; Ir 2.70 -3.17 -4.47; Ir -2.75 -3.14 -4.47; Ir -4.12 -0.80 -4.48; Ir -5.56 1.56 2.22; N -2.92 0.82 5.60; Ti -4.56 1.30 4.42; N 1.19 -3.49 5.54; Ir 5.44 -3.13 2.27; N 2.90 2.24 5.60; Ir -5.48 3.11 -2.27; Ir -0.01 -0.02 -6.70; Ti -1.28 0.33 6.79; Ti 4.18 3.34 4.42; Ti 1.75 -5.13 4.43; N -2.10 3.73 5.60; Ti 0.80 -1.82 6.77; Ti 1.64 1.07 6.79; Ir 6.78 -2.35 -0.02; Ti 5.41 -1.59 4.44; Ir -1.37 -2.34 -6.67; Ir -4.11 3.89 -4.46; Ir -5.47 4.70 -0.10; Ir 1.37 -2.39 -6.67; N -1.72 -4.31 5.54; Ir 2.69 -0.03 -6.71; Ir 1.31 2.36 -6.71; Ir -1.40 2.31 -6.71; Ir -5.49 1.54 -4.47; Ir -2.77 -0.02 -6.71; N 4.13 -2.77 5.58; N 5.02 0.10 5.58; Ti -0.46 3.24 6.80; Ti -2.14 -2.57 6.79; Ir 5.41 -3.16 -4.48; Ti 4.61 -4.45 4.42; Ti 3.74 -1.09 6.80; Ti -3.36 2.52 6.78; N -4.99 3.01 5.54; N 0.39 -0.14 8.04; Ir 6.75 -3.93 -2.26; Ir -4.14 2.31 -6.67; Ir 4.07 -2.39 -6.69; Ir -0.02 4.70 -6.70; Ir -6.84 3.98 2.10; Ir -4.11 -2.35 -6.69; Ti -0.03 -4.73 6.74; Ti 4.59 1.78 6.78; Ti 2.90 -3.99 6.78; N -2.53 -0.88 8.03; N -1.70 2.02 8.04; N -0.45 -3.05 8.00; Ir -2.73 4.65 -6.67; N 1.22 2.76 8.04; Ir -5.49 -0.03 -6.69; N 2.47 -2.30 8.02; N 3.33 0.59 8.03; Ir -6.84 3.91 -4.46; Ir 0.06 -1.60 -8.96; Ir 1.33 0.80 -9.02; Ir -1.36 0.75 -9.02; N 7.07 -2.11 5.58; N -4.62 1.30 8.02; Ir 8.10 -4.69 -0.06; Ti -0.86 -1.36 9.27; Ti -0.03 1.55 9.31; Ti 7.46 -3.82 4.42; Ir -2.70 -1.55 -8.97; Ti 2.08 -0.61 9.26; Ir 2.71 -1.66 -8.97; Ti 5.81 -3.29 6.80; Ti 6.67 -0.39 6.80; Ir -0.06 3.10 -9.02; N 4.16 3.48 8.00; N 1.64 -5.21 8.00; Ti -2.96 0.80 9.26; N 6.23 -5.00 5.61; Ir -5.47 4.70 -6.63; N 5.41 -1.59 8.02; Ir -6.88 2.33 -6.66; Ir -2.80 3.04 -8.96; Ir -4.18 0.78 -8.97; Ti 1.22 -3.52 9.25; Ti 2.90 2.28 9.27; N 4.56 -4.49 8.03; Ti 4.14 -2.79 9.25; Ti 5.00 0.11 9.25; Ir -1.38 5.41 -8.97; N -1.24 0.30 10.50; N 0.83 -1.85 10.45; Ir -5.47 -1.59 -9.01; N 1.66 1.12 10.50; Ir -5.54 3.15 -8.83; Ti -5.04 3.00 9.25; N -2.10 -2.59 10.44; N -0.50 3.22 10.50; Ir -4.10 5.40 -8.83; N 3.75 -1.08 10.47; N -3.40 2.50 10.45; Ti -0.94 -1.34 -11.16; Ti -0.03 1.55 -11.17; Ir -6.89 0.78 -8.97; Ti 2.04 -0.58 -11.15; Ti 3.30 -5.70 9.27; N -0.03 -4.73 10.41; N 2.86 -4.00 10.44; N 4.59 1.82 10.44; Ti -2.91 0.82 -11.15; Ir -8.19 4.74 -6.67; N 7.49 -3.78 8.02; Ti 7.92 -5.47 6.78; Ti 7.08 -2.09 9.25; Ti -2.08 3.78 -11.16; Ti -3.84 -2.10 -11.15; Ti 0.78 4.41 -11.15; Ti 4.15 -2.74 -11.15; Ti 6.23 -4.97 9.26; N 5.79 -3.29 10.47; Ir -6.77 5.52 -8.83; N 6.68 -0.41 10.47; Ti -4.92 2.95 -11.16; Ir -8.23 3.20 -8.96; Ti -5.84 0.07 -11.15; Ti -4.24 6.03 -11.16; Ti 9.17 -4.26 9.26; Ti -7.95 2.21 -11.16; Ir -9.50 5.53 -8.97; N 7.92 -5.43 10.45; Ti -7.24 5.08 -11.16"}, "run_times": ["relaxations with the learned potential PET-MAD, which propose the guest's sites, 3 runs (108 to 187 atoms): 60 to 267 s each on 16 vCPUs (AMD EPYC, Intel Xeon).", "r²SCAN relaxation, 3 runs (108 to 109 atoms): 135 to 436 s each on 8 vCPUs (AMD EPYC, Intel Xeon).", "r²SCAN single point, with a search for lower electronic states, in the DFT code, 9 runs (108 to 187 atoms): 302 to 4,979 s each on 16 vCPUs (AMD EPYC, Intel Xeon, Intel Xeon 6975P-C).", "PBEsol stresses of the perfect crystal, for its lattice, in the DFT code (1 atoms): 5 s on 16 vCPUs (AMD EPYC).", "PBEsol single point, with a search for lower electronic states, in the DFT code, 2 runs (108 to 187 atoms): 130 to 1,689 s each on 16 vCPUs (AMD EPYC, Intel Xeon Platinum 8488C).", "PBEsol single point, with a search for lower electronic states, in the DFT code, 3 runs (108 to 187 atoms): 21 to 77 s each on one H200.", "RPBE stresses of the perfect crystal, for its lattice, in the DFT code (1 atoms): 5 s on 16 vCPUs (AMD EPYC).", "RPBE single point, with a search for lower electronic states, in the DFT code, 2 runs (108 to 187 atoms): 157 to 791 s each on 16 vCPUs (AMD EPYC, Intel Xeon).", "RPBE single point, with a search for lower electronic states, in the DFT code, 3 runs (108 to 187 atoms): 22 to 76 s each on one H200.", "r²SCAN relaxation, 2 runs (187 atoms): 16 to 57 s each on one H200.", "r²SCAN relaxation, 9 runs (187 atoms): 261 to 750 s each on 16 vCPUs (AMD EPYC, Intel Xeon, Intel Xeon 6975P-C).", "r²SCAN single point, with a search for lower electronic states, in the DFT code (187 atoms): 132 s on one H200.", "r²SCAN single point, with a search for lower electronic states, in the DFT code, in which at least one calculation stopped for want of memory: 157 s on 16 vCPUs (Intel Xeon 6975P-C).", "r²SCAN single point, with a search for lower electronic states, in the DFT code (187 atoms): 1,210 s on 32 vCPUs (AMD EPYC).", "r²SCAN relaxation, 7 runs (187 to 188 atoms): 45 to 84 s each on one H100.", "r²SCAN single point, with a search for lower electronic states, in the DFT code, 5 runs (187 to 188 atoms): 135 to 178 s each on one H100.", "PBEsol single point, with a search for lower electronic states, in the DFT code, 3 runs (187 to 188 atoms): 55 to 112 s each on one H100.", "RPBE single point, with a search for lower electronic states, in the DFT code, 3 runs (187 to 188 atoms): 62 to 148 s each on one H100."]}